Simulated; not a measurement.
{"title": "Infrared bands before and after a step. PH₃(g) → PH₂* + H*, at the two atoms of one dimer (bare Si and bare Ge) on Si(001)-2×1", "sort": "dissociative adsorption", "process": "epitaxy on Si from the vapour, or its doping, pretreatment or contamination", "equation": "PH₃(g) → PH₂* + H*", "surface": "Si(001)-2×1: rows of dimers, eight to a cell. It is clean. The site is the two atoms of one dimer (Si and Ge), which are bare. In the equation, * marks a group on the surface.", "molecules": ["phosphine"], "series": [{"series": "dissociative adsorption, as the site's atoms change (reaction: PH₃(g) → PH₂* + H*; crystal: Si; face: (001)-2×1; cover of the other sites: none; site: the two atoms of one dimer)", "what_changes": "the site's atoms", "here": "at the two atoms of one dimer (bare Si and bare Ge)"}, {"series": "dissociative adsorption, as the reaction changes (crystal: Si; face: (001)-2×1; cover of the other sites: none; at the two atoms of one dimer (bare Si and bare Ge))", "what_changes": "the reaction", "here": "PH₃(g) → PH₂* + H*"}, {"series": "dissociative adsorption, as the crystal changes (reaction: PH₃(g) → PH₂* + H*; face: (001)-2×1; cover of the other sites: none; strain: that of growth on Si; at the two atoms of one dimer (bare Si and bare Ge))", "what_changes": "the crystal", "here": "Si"}, {"series": "dissociative adsorption, as the cover of the other sites changes (reaction: PH₃(g) → PH₂* + H*; crystal: Si; face: (001)-2×1; at the two atoms of one dimer (bare Si and bare Ge))", "what_changes": "the cover of the other sites", "here": "none"}, {"series": "dissociative adsorption, as the site changes (reaction: PH₃(g) → PH₂* + H*; crystal: Si; face: (001)-2×1; cover of the other sites: none; site's atoms: Si and Ge)", "what_changes": "the site", "here": "at the two atoms of one dimer (bare Si and bare Ge)"}], "method": {"structures": "The slab has 7 atomic layers, and was built at the bulk's r²SCAN+rVV10 lattice constants. Its lowest two layers are held, as is the underside's ending of H. The top's reconstruction and cover were chosen, and weren't tested against others. A learned potential (or in a few steps a rule) proposed the step's product, and r²SCAN+rVV10 in our DFT code relaxed it and the surface before the step. Lower forms may exist. The periodic cell is 15.37 by 15.37 Å at 90°, with about 10 Å of vacuum along z. For this record each method relaxed all but the 64 held atoms again, in that same cell, by our quasi-Newton optimiser on VASP's forces, to 0.015 eV/Å unless a doubt says otherwise.", "dft": "Plane-wave PAW DFT in VASP 6.6.1, with a cutoff of 520 eV, the single k-point (0.25, 0.25), Gaussian smearing of 0.02 eV, a dipole correction, and no spin unless a note says so. A value is r²SCAN+rVV10's unless it names another method.", "vibrations": "Each method's force constants are from central differences of its forces, at ±0.03 Å, or ±0.015 Å for an H on C, N, O, F or another H. Only the atoms whose positions are listed move: the added and the reacting groups, some other groups whose bond to H the step stretches, shortens or turns, and some of the atoms that hold them. The others are held in place, and atoms that a translation of the slab relates share their constants.", "bands": "A band gathers nearby modes with one assignment, and gives their summed intensity and their mean wavenumber, weighted by the intensities of r²SCAN+rVV10's modes. Another method's modes, and those with every moving H replaced by D, are matched by overlap, and left out where that is poor. Modes under 300 cm⁻¹ aren't given, nor the slab's own, nor most that are dark because like groups move out of phase. A band's coupling is the kinetic energy that the held neighbours would have as free masses, as a share of its own. It's stated from 4%, where the band is less sure, and the band is left out from 8%, or from 30% for a ligand's own motion. Some that are given still lie among the slab's own phonons, and would mix with them.", "assignments": "Our code makes the assignments, by each bond's share of the potential energy and the bends' kinetic energies. Shares are rough for bends, and for bonds in a ring or a bridge, so a name with a share under half is unsure too. “On” lists a group's bonded neighbours, and a dash says nothing of a bond's order. A force constant is the Cartesian one between the bond's two atoms, along the bond, and not a valence one.", "intensities": "An intensity is the usual double-harmonic one, per mole of cells, for only the named directions of the field. The normal one is from the slope of the whole cell's dipole, so it includes the slab's screening, and is that for a field in the vacuum. That slope is found from the forces in fields of ±0.1 V/Å. The in-plane one sums both directions, from PBEsol's Born charges by perturbation theory, with no dipole correction. These are rough on so few k-points, and what their sum misses zero by is taken off the slab's own heavy atoms. ", "anharmonicity": "“With anharmonicity” is an estimate for stretches of H, which takes each bond as a Morse oscillator whose exponent is from DFT's forces at ±0.06 Å, with one exponent for all of a carbon's H. It's rough for hydrogen-bonded groups."}, "known_errors": ["Against 31 measured bands of groups on semiconductors, r²SCAN+rVV10's wavenumbers (with anharmonicity for stretches of H, and otherwise harmonic) are a median 0.6% off, or 12 cm⁻¹, with 12 too high. 30 are within 6%, and the worst is 7% off. Of 23 differences of 20 cm⁻¹ or more between like bands, 23 have the right sign, and their median error is 30%. That passed our marks, which were a median of 2.5%, nine in ten within 6%, four signs in five, and differences to 50%.", "Intensities weren't checked on surfaces. In 21 measured bands of 8 small gases, r²SCAN+rVV10's are a median 18% off, and lie between 0.7 and 1.6 times the measured ones, which are themselves unsure by 10 to 20%.", "On 10 structures, letting one more shell of atoms move moved the bands above 1200 cm⁻¹ by a median of under 0.1% (at most 0.9%), and moved or split the lower ones by a median 0.7% (at most 7.4%). The former's intensities of over 10 km/mol changed by a median of under 1% (at most 87%).", "On 10 structures, a cutoff of 800 eV with finer grids (or on a metal a finer k-mesh and semicore shells) moved the bands above 1200 cm⁻¹ by a median 0.4% (at most 0.9%), and moved or split the lower ones by a median 0.2% (at most 2.1%). The former's intensities of over 10 km/mol changed by a median 3% (at most 25%).", "Wavenumbers are unscaled, and are for this one structure at rest, with its periodic images moving in phase. Overtones, Fermi resonances, line widths, temperature, other conformers and sites, and coupling to groups that are held are all left out."], "after_the_step": {"moving_atoms": "GeSiPH₃", "modes_given": "9 of 18", "bands": [{"assignment": "P–H stretch of PH₂ on Si", "at": "P145", "modes": 2, "harmonic_per_cm": {"r²SCAN+rVV10": 2350, "rev-vdW-DF2": 2257, "PBEsol": 2269}, "range_per_cm": [2334, 2355], "with_anharmonicity_per_cm": 2257, "harmonic_with_D_per_cm": 1688, "normal_intensity_km_per_mol": {"r²SCAN+rVV10": 3.0, "rev-vdW-DF2": 3.1, "PBEsol": 2.8}, "in_plane_intensity_km_per_mol": {"PBEsol": 16}, "bond_Å": {"r²SCAN+rVV10": 1.425, "rev-vdW-DF2": 1.439, "PBEsol": 1.441}, "force_constant_eV_per_Å2": 19.3}, {"assignment": "Ge–H stretch of GeH on three Si", "at": "Ge12", "modes": 1, "harmonic_per_cm": {"r²SCAN+rVV10": 2082, "rev-vdW-DF2": 1985, "PBEsol": 2016}, "with_anharmonicity_per_cm": 2002, "harmonic_with_D_per_cm": 1482, "normal_intensity_km_per_mol": {"r²SCAN+rVV10": 18, "rev-vdW-DF2": 19, "PBEsol": 15}, "in_plane_intensity_km_per_mol": {"PBEsol": 48}, "bond_Å": {"r²SCAN+rVV10": 1.537, "rev-vdW-DF2": 1.553, "PBEsol": 1.546}, "force_constant_eV_per_Å2": 15.3}, {"assignment": "scissor of PH₂ on Si", "at": "P145", "modes": 1, "harmonic_per_cm": {"r²SCAN+rVV10": 1072, "rev-vdW-DF2": 1043, "PBEsol": 1023}, "harmonic_with_D_per_cm": 769, "normal_intensity_km_per_mol": {"r²SCAN+rVV10": 2.1, "rev-vdW-DF2": 1.5, "PBEsol": 1.4}, "in_plane_intensity_km_per_mol": {"PBEsol": 37}}, {"assignment": "rock of PH₂ on Si", "at": "P145", "modes": 1, "harmonic_per_cm": {"r²SCAN+rVV10": 693, "rev-vdW-DF2": 671, "PBEsol": 662}, "harmonic_with_D_per_cm": 509, "normal_intensity_km_per_mol": {"r²SCAN+rVV10": 2.0, "rev-vdW-DF2": 2.0, "PBEsol": 2.3}, "in_plane_intensity_km_per_mol": {"PBEsol": 62}}, {"assignment": "wag of PH₂ on Si", "at": "P145", "modes": 1, "harmonic_per_cm": {"r²SCAN+rVV10": 640, "rev-vdW-DF2": 628, "PBEsol": 612}, "harmonic_with_D_per_cm": 497, "normal_intensity_km_per_mol": {"r²SCAN+rVV10": 1.4, "rev-vdW-DF2": 1.8, "PBEsol": 1.3}, "in_plane_intensity_km_per_mol": {"PBEsol": 64}}, {"assignment": "bend of GeH on three Si", "at": "Ge12", "modes": 2, "harmonic_per_cm": {"r²SCAN+rVV10": 571, "rev-vdW-DF2": 544, "PBEsol": 544}, "range_per_cm": [563, 573], "harmonic_with_D_per_cm": 406, "normal_intensity_km_per_mol": {"r²SCAN+rVV10": 0.0, "rev-vdW-DF2": 0.1, "PBEsol": 0.0}, "in_plane_intensity_km_per_mol": {"PBEsol": 790}}, {"assignment": "Si–P stretch of PH₂ on Si", "at": "P145", "share_percent": 79, "mixed_with": "motion of the slab's own bonds (20%)", "modes": 1, "harmonic_per_cm": {"r²SCAN+rVV10": 465, "rev-vdW-DF2": 447, "PBEsol": 453}, "normal_intensity_km_per_mol": {"r²SCAN+rVV10": 2.5, "rev-vdW-DF2": 2.2, "PBEsol": 2.3}, "in_plane_intensity_km_per_mol": {"PBEsol": 17}, "bond_Å": {"r²SCAN+rVV10": 2.267, "rev-vdW-DF2": 2.284, "PBEsol": 2.272}, "force_constant_eV_per_Å2": 9.4}], "agreement": "rev-vdW-DF2's wavenumbers lie a mean 3.6% below r²SCAN+rVV10's, and it agrees on the order of 5 of 5 pairs of bands 20 to 200 cm⁻¹ apart. PBEsol's wavenumbers lie a mean 3.9% below r²SCAN+rVV10's, and it agrees on the order of 5 of 5 pairs of bands 20 to 200 cm⁻¹ apart.", "positions_Å": "Si11 8.29 7.69 13.74; Ge12 10.73 7.69 13.79; P145 7.54 7.54 15.88; H146 11.33 7.69 15.20; H147 6.17 7.60 15.49; H148 7.62 8.94 16.10"}, "difference_spectrum": {"about": "r²SCAN+rVV10's harmonic spectrum of the moving groups alone, after the step less before, for a field along the normal, with Gaussian lines 20 cm⁻¹ wide at half height. These are its largest peaks above 950 cm⁻¹ that come from the bands given, each as the km/mol of one line of the same height. A band that only shifts makes a loss beside a gain, though one of the two can be too low or too weak to be listed. Gases aren't included. Nor are any groups that were held, whose intensities can change by as much or more, as an adsorbate screens or turns them.", "peaks": [{"per_cm": 2355, "gain": 2.9, "mostly": "P–H stretch of PH₂ on Si"}, {"per_cm": 2082, "gain": 18, "mostly": "Ge–H stretch of GeH on three Si"}, {"per_cm": 1072, "gain": 2.1, "mostly": "scissor of PH₂ on Si"}]}, "notes": ["No bands were calculated before the step, where the reacting site has only bare atoms."], "run_times": ["r²SCAN+rVV10 relaxation in VASP, after a rough warm-up in PBEsol (148 atoms): 913 s on 32 vCPUs (AMD EPYC).", "r²SCAN+rVV10 force constants and dipole derivatives by finite differences in VASP, after a rough warm-up in PBEsol, 2 runs (148 atoms): 3,949 to 7,962 s each on 32 vCPUs (AMD EPYC).", "r²SCAN+rVV10 forces in two fields along the normal in VASP, after a rough warm-up in PBEsol (148 atoms): 1,280 s on 32 vCPUs (AMD EPYC).", "rev-vdW-DF2 relaxation in VASP, after a rough warm-up in PBEsol (148 atoms): 1,258 s on 16 vCPUs (AMD EPYC).", "rev-vdW-DF2 force constants and dipole derivatives by finite differences in VASP, after a rough warm-up in PBEsol (148 atoms): 17,155 s on 16 vCPUs (AMD EPYC).", "rev-vdW-DF2 forces in two fields along the normal in VASP, after a rough warm-up in PBEsol (148 atoms): 1,743 s on 16 vCPUs (Intel Xeon).", "PBEsol relaxation in VASP, after a rough warm-up in PBEsol (148 atoms): 1,098 s on 16 vCPUs (AMD EPYC).", "PBEsol force constants and dipole derivatives by finite differences in VASP, after a rough warm-up in PBEsol (148 atoms): 8,017 s on 16 vCPUs (AMD EPYC).", "PBEsol Born charges by perturbation theory in VASP, after a rough warm-up in PBEsol (148 atoms): 3,750 s on 16 vCPUs (AMD EPYC).", "PBEsol forces in two fields along the normal in VASP, after a rough warm-up in PBEsol (148 atoms): 560 s on 16 vCPUs (AMD EPYC)."]}